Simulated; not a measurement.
{"material": "Pb on InP(110)", "family": "semiconductors under one contact", "design": {"semiconductor": "InP", "face": "(110)", "contact": "Pb"}, "name": "Pb on InP(110)", "semiconductor": "InP", "semiconductor_face": "(110)", "contact": "Pb", "contact_structure": "fcc", "contact_space_group": "Fm-3m", "spin": "none, so any magnetic order is left out", "terminating_element": null, "segregated_element": null, "method": "Periodic cells of alternating semiconductor and contact, each with two interfaces and its own orientation of the contact, which takes the strain. The learned potential PET-MAD chose each cell's endings and arrangement. Our DFT code then relaxed all but the semiconductor's middle in r²SCAN (PAW, 480 eV). A barrier joins r²SCAN's Fermi level to the bulk's HSE06 band edges through the electrostatic potential in that middle, with spin–orbit coupling in the valence edge. It and the interface energy are means of the cell's two interfaces. The interface energy is against the bulk semiconductor and the strained contact, whose strain energy is the learned potential's, at the chemical potentials given, which are in the middle of any range that is left free, and against the pure element for any added atoms. That with no reservoir has each cell at the potentials that favour it least, of those that the two crystals allow. A relaxation has settled once its forces are under 0.12 eV/Å and the next step promises under 0.03 eV, or once they are under 0.35 eV/Å and two steps have gained under 0.03 eV.", "check_against_measurements": {"summary": "The calculated electron barriers were compared with 84 published values, for cleanly laid metals and a few silicides on 16 semiconductors, and their difference between two semiconductors under one contact was 0.42 eV off (root mean square), or 0.38 eV without two partly finished cases. Diamond, SiC, GaN and ZnO were then set aside, as their barriers had been 0.6 to 1.2 eV off in separate checks of changing the contact, and on the other eleven it was 0.30 eV off, against 0.58 eV for predicting none, with barriers that were 0.16 eV too low on average, and nearly 0.4 eV on ZnS, ZnTe and CdTe. The difference between two contacts on one III–V crystal was worse than predicting none, and so was that between two nitrides or other such compounds on Si or Ge. On Ge, counting a later comparison, six of the seven contacts that were calculated under 0.35 eV measure 0.49 to 0.60. The ordered alloys, InAs, GaSb, AlSb, AlP, BP, BAs, BeTe, CdSe, the polar faces of CdS, compound contacts on any of these but Si and Ge, hole barriers, interface energies and the effect of changing the face are unchecked.", "properties": {"electron barrier": {"bar": "missed, with an error in a change of 0.42 eV, against a bar of 0.40 and 1.50 for predicting no change, once two partly finished cases are counted", "least_change_taken_as_resolved": "0.45 eV"}}, "failed": {"a barrier's change between two contacts on one III–V crystal": "an error in a change of 0.22 eV, against a bar of 0.40 and 0.17 for predicting no change", "a barrier's change between two nitrides or other such compounds on Si or Ge": "an error in a change of 0.36 eV, against a bar of 0.40 and 0.26 for predicting no change"}}, "notes": ["every interface is clean and at 0 K; the search lets the outer 3 to 4 Å of each crystal mix, which for a reactive metal can take up most or all of the contact, as that may be only 11 Å thick", "the search is short and can miss the lowest arrangement, and the barriers have no image lowering or band bending", "the k-mesh is shifted to leave out the zone's centre, so states at a band's very edge aren't sampled; a negative barrier means that the Fermi level lies in the band, and its size is rough", "VASP supplied the band edges' small steps from the k-mesh to the true extrema, and the spin–orbit shift"], "caution": "Some of these results are doubtful; see the notes after them.", "electron_barrier_eV": 0.54, "hole_barrier_eV": 0.8, "hse06_band_gap_eV": 1.34, "interface_energy_J_per_m2": 0.63, "interface_energy_with_no_reservoir_J_per_m2": 0.72, "values_are": "means over the cells", "cells_without_a_result": 0, "barrier_standard_error_eV": 0.07, "barrier_standard_error_is": "from the 0.14 eV by which such a contact's cells usually scatter", "chemical_potentials_against_the_elements_eV": {"In": -0.38, "P": -0.38, "Pb": 0.0}, "cells": [{"contact_face": "(110)", "contact_strains_percent": [-3.5, -3.5], "area_angstrom2": 49.3, "formula": "In24P26Pb19", "electron_barrier_eV": 0.54, "hole_barrier_eV": 0.8, "interface_energy_J_per_m2": 0.58, "k_mesh": [4, 4, 1], "largest_force_eV_per_angstrom": 0.106, "relaxation_settled": true, "thickest_mixed_layer_angstrom": 0.0, "contact_atoms": 19, "contact_atoms_over_3.6_angstrom_from_the_semiconductors": 11, "structure_from_the_learned_potential": {"lattice_angstrom": [[0.0, 5.904, 0.0], [-8.349, 0.0, 0.0], [1.379, -2.003, 38.925]], "species": ["Pb", "Pb", "Pb", "Pb", "Pb", "P", "P", "In", "In", "P", "In", "P", "P", "In", "P", "In", "In", "In", "P", "P", "In", "In", "P", "P", "In", "In", "P", "P", "In", "In", "P", "P", "In", "In", "P", "P", "In", "In", "P", "P", "P", "In", "P", "In", "In", "P", "In", "P", "P", "In", "P", "In", "In", "P", "P", "Pb", "Pb", "Pb", "Pb", "Pb", "Pb", "Pb", "Pb", "Pb", "Pb", "Pb", "Pb", "Pb", "Pb"], "cartesian_positions_angstrom": [[-1.002, 0.766, -14.902], [-3.749, 4.403, -14.828], [-6.475, 2.474, -14.163], [-0.992, 3.629, -13.246], [-4.114, 5.748, -11.849], [-6.276, 1.462, -11.597], [-2.05, 1.65, -11.543], [-0.065, 0.048, -11.354], [-6.226, 2.948, -9.468], [-4.165, 4.471, -9.429], [-2.113, 2.956, -9.348], [0.01, 4.399, -9.34], [-6.249, 1.502, -7.336], [-4.186, 5.903, -7.308], [-2.087, 1.459, -7.287], [-8.326, 5.919, -7.285], [-2.087, 2.952, -5.218], [-6.262, 2.952, -5.218], [-4.174, 4.428, -5.218], [0.0, 4.428, -5.218], [0.0, 0.0, -3.131], [-4.174, 0.0, -3.131], [-2.087, 1.476, -3.131], [-6.262, 1.476, -3.131], [-6.262, 2.952, -1.044], [-2.087, 2.952, -1.044], [0.0, 4.428, -1.044], [-4.174, 4.428, -1.044], [-4.174, 0.0, 1.044], [0.0, 0.0, 1.044], [-6.262, 1.476, 1.044], [-2.087, 1.476, 1.044], [-2.087, 2.952, 3.131], [-6.262, 2.952, 3.131], [-4.174, 4.428, 3.131], [0.0, 4.428, 3.131], [0.0, 0.0, 5.218], [-4.174, 0.0, 5.218], [-2.087, 1.476, 5.218], [-6.262, 1.476, 5.218], [-4.174, 4.417, 7.292], [-6.271, 2.952, 7.3], [-0.008, 4.426, 7.309], [-2.088, 2.945, 7.313], [-4.167, 5.909, 9.361], [-6.273, 1.453, 9.37], [-0.022, 5.899, 9.4], [-2.088, 1.49, 9.424], [-4.186, 4.394, 11.419], [-6.303, 2.943, 11.438], [-0.011, 4.456, 11.512], [-2.079, 2.939, 11.553], [-4.269, 0.024, 13.448], [-6.243, 1.643, 13.634], [-2.137, 1.452, 13.679], [-8.318, 5.759, 13.914], [-5.153, 3.609, 15.351], [-2.307, 2.428, 16.26], [-7.927, 4.391, 16.838], [-5.165, 0.718, 17.014], [-5.099, 3.602, 18.839], [-2.389, 5.589, 18.419], [-7.937, 1.515, 18.587], [-5.067, 0.648, 20.57], [-2.287, 2.547, 20.441], [-7.893, 4.573, 20.485], [-5.171, 3.654, 22.603], [-2.364, 5.452, 22.328], [-7.876, 1.614, 22.208]]}, "structure_relaxed_in_r2scan": {"lattice_angstrom": [[0.0, 5.904, 0.0], [-8.349, 0.0, 0.0], [1.411, -1.883, 38.895]], "species": ["Pb", "Pb", "Pb", "Pb", "Pb", "P", "P", "In", "In", "P", "In", "P", "P", "In", "P", "In", "In", "In", "P", "P", "In", "In", "P", "P", "In", "In", "P", "P", "In", "In", "P", "P", "In", "In", "P", "P", "In", "In", "P", "P", "P", "In", "P", "In", "In", "P", "In", "P", "P", "In", "P", "In", "In", "P", "P", "Pb", "Pb", "Pb", "Pb", "Pb", "Pb", "Pb", "Pb", "Pb", "Pb", "Pb", "Pb", "Pb", "Pb"], "cartesian_positions_angstrom": [[-0.931, 0.628, -14.848], [-3.724, 4.463, -14.75], [-6.435, 2.42, -14.248], [-1.006, 3.598, -13.22], [-4.16, 5.763, -11.825], [-6.281, 1.514, -11.623], [-2.071, 1.634, -11.548], [-0.047, 0.055, -11.414], [-6.24, 2.966, -9.469], [-4.167, 4.473, -9.415], [-2.108, 2.955, -9.362], [0.002, 4.427, -9.364], [-6.257, 1.506, -7.34], [-4.191, 5.91, -7.309], [-2.088, 1.464, -7.292], [-8.33, 5.919, -7.295], [-2.087, 2.952, -5.218], [-6.262, 2.952, -5.218], [-4.174, 4.428, -5.218], [0.0, 4.428, -5.218], [0.0, 0.0, -3.131], [-4.174, 0.0, -3.131], [-2.087, 1.476, -3.131], [-6.262, 1.476, -3.131], [-6.262, 2.952, -1.044], [-2.087, 2.952, -1.044], [0.0, 4.428, -1.044], [-4.174, 4.428, -1.044], [-4.174, 0.0, 1.044], [0.0, 0.0, 1.044], [-6.262, 1.476, 1.044], [-2.087, 1.476, 1.044], [-2.087, 2.952, 3.131], [-6.262, 2.952, 3.131], [-4.174, 4.428, 3.131], [0.0, 4.428, 3.131], [0.0, 0.0, 5.218], [-4.174, 0.0, 5.218], [-2.087, 1.476, 5.218], [-6.262, 1.476, 5.218], [-4.174, 4.416, 7.297], [-6.269, 2.95, 7.305], [-0.007, 4.423, 7.307], [-2.087, 2.942, 7.317], [-4.168, 5.896, 9.376], [-6.27, 1.446, 9.373], [-0.022, 5.893, 9.401], [-2.093, 1.481, 9.427], [-4.186, 4.382, 11.441], [-6.302, 2.916, 11.452], [-0.001, 4.444, 11.503], [-2.068, 2.931, 11.554], [-4.245, 0.055, 13.44], [-6.279, 1.589, 13.64], [-2.109, 1.455, 13.692], [-8.349, 5.686, 13.932], [-5.195, 3.571, 15.307], [-2.312, 2.487, 16.256], [-7.889, 4.485, 16.965], [-5.198, 0.638, 16.92], [-5.077, 3.538, 18.66], [-2.391, 5.715, 18.324], [-7.946, 1.582, 18.827], [-5.004, 0.594, 20.402], [-2.352, 2.609, 20.591], [-7.882, 4.548, 20.509], [-5.174, 3.689, 22.424], [-2.349, 5.498, 22.474], [-7.907, 1.585, 22.337]]}}, {"contact_face": "(100)", "contact_strains_percent": [2.3, -3.5], "area_angstrom2": 73.9, "formula": "In36P39Pb34", "electron_barrier_eV": 0.57, "hole_barrier_eV": 0.76, "interface_energy_J_per_m2": 0.62, "k_mesh": [4, 4, 1], "largest_force_eV_per_angstrom": 0.051, "relaxation_settled": true, "thickest_mixed_layer_angstrom": 0.0, "contact_atoms": 34, "contact_atoms_over_3.6_angstrom_from_the_semiconductors": 24, "structure_from_the_learned_potential": {"lattice_angstrom": [[4.174, 5.904, 0.0], [-8.349, 5.904, 0.0], [1.493, -1.674, 41.562]], "species": ["Pb", "Pb", "Pb", "Pb", "Pb", "Pb", "Pb", "Pb", "Pb", "Pb", "P", "P", "P", "In", "In", "P", "In", "P", "In", "In", "P", "In", "P", "In", "P", "P", "In", "In", "In", "In", "P", "P", "P", "In", "In", "In", "P", "P", "P", "In", "In", "In", "P", "P", "P", "In", "In", "In", "P", "P", "P", "In", "In", "In", "P", "P", "P", "In", "In", "In", "P", "P", "P", "P", "In", "In", "In", "P", "P", "In", "P", "In", "In", "P", "P", "P", "In", "In", "P", "P", "In", "In", "P", "P", "P", "Pb", "Pb", "Pb", "Pb", "Pb", "Pb", "Pb", "Pb", "Pb", "Pb", "Pb", "Pb", "Pb", "Pb", "Pb", "Pb", "Pb", "Pb", "Pb", "Pb", "Pb", "Pb", "Pb", "Pb"], "cartesian_positions_angstrom": [[-3.502, 4.665, -15.886], [1.568, 5.91, -15.816], [-1.273, 7.621, -15.764], [-6.124, 6.803, -15.645], [-0.612, 2.683, -15.754], [-4.105, 9.674, -15.541], [-1.54, 9.685, -13.332], [1.573, 3.482, -13.384], [-2.006, 3.808, -13.062], [-4.188, 11.54, -11.888], [-2.019, 7.504, -11.627], [-2.082, 1.532, -11.569], [-6.298, 7.425, -11.542], [-4.137, 5.969, -11.53], [0.005, 5.875, -11.512], [-4.177, 10.351, -9.428], [-2.08, 8.871, -9.428], [-4.153, 4.468, -9.411], [-2.085, 2.929, -9.395], [-6.252, 8.842, -9.394], [0.008, 4.429, -9.38], [-4.168, 11.801, -7.324], [-2.079, 7.4, -7.322], [-4.163, 5.917, -7.304], [2.09, 7.371, -7.3], [-6.257, 7.376, -7.3], [-0.006, 5.912, -7.302], [-2.087, 8.855, -5.218], [-6.262, 8.855, -5.218], [-2.087, 2.952, -5.218], [-4.174, 4.428, -5.218], [-4.174, 10.331, -5.218], [0.0, 4.428, -5.218], [-4.174, 5.904, -3.131], [-4.174, 11.807, -3.131], [0.0, 5.904, -3.131], [-2.087, 7.38, -3.131], [-6.262, 7.38, -3.131], [2.087, 7.38, -3.131], [-2.087, 8.855, -1.044], [-6.262, 8.855, -1.044], [-2.087, 2.952, -1.044], [-4.174, 4.428, -1.044], [-4.174, 10.331, -1.044], [0.0, 4.428, -1.044], [-4.174, 5.904, 1.044], [-8.349, 5.904, 1.044], [0.0, 5.904, 1.044], [-2.087, 7.38, 1.044], [-6.262, 7.38, 1.044], [2.087, 7.38, 1.044], [-2.087, 8.855, 3.131], [-6.262, 8.855, 3.131], [-2.087, 2.952, 3.131], [-4.174, 4.428, 3.131], [-4.174, 10.331, 3.131], [0.0, 4.428, 3.131], [-4.174, 5.904, 5.218], [-8.349, 5.904, 5.218], [0.0, 5.904, 5.218], [-2.087, 7.38, 5.218], [-6.262, 7.38, 5.218], [2.087, 7.38, 5.218], [-4.182, 4.41, 7.289], [-2.104, 8.856, 7.303], [-6.27, 8.858, 7.31], [-2.091, 2.945, 7.315], [-4.183, 10.335, 7.31], [-0.008, 4.427, 7.312], [-4.192, 5.894, 9.363], [-2.111, 7.373, 9.38], [4.166, 5.913, 9.403], [-0.021, 5.907, 9.405], [-6.267, 7.382, 9.395], [2.073, 7.373, 9.403], [-4.197, 4.374, 11.426], [-2.142, 8.858, 11.463], [2.065, 2.99, 11.463], [-0.029, 4.44, 11.494], [-4.189, 10.382, 11.513], [-2.086, 2.91, 11.516], [-4.222, 5.99, 13.37], [-2.049, 7.31, 13.506], [-6.259, 7.52, 13.63], [2.031, 7.373, 13.644], [-4.166, 11.638, 13.942], [-0.014, 5.555, 13.965], [-5.67, 9.25, 15.666], [-1.821, 3.037, 15.851], [-2.601, 8.244, 15.974], [-4.585, 4.756, 16.06], [-2.175, 5.696, 18.193], [2.691, 6.604, 18.254], [-5.132, 7.27, 18.253], [0.544, 3.552, 18.291], [-2.977, 10.57, 18.439], [-0.086, 8.375, 18.309], [-4.637, 4.923, 20.771], [-1.858, 3.049, 20.716], [0.903, 1.102, 20.833], [-2.664, 7.924, 20.734], [0.244, 5.96, 20.816], [2.929, 3.956, 20.759], [-0.224, 8.375, 23.372], [2.586, 6.464, 23.267], [-2.85, 10.409, 23.426], [-2.247, 5.602, 23.448], [0.527, 3.48, 23.406], [-4.986, 7.562, 23.438]]}, "structure_relaxed_in_r2scan": {"lattice_angstrom": [[4.174, 5.904, 0.0], [-8.349, 5.904, 0.0], [1.533, -1.561, 41.678]], "species": ["Pb", "Pb", "Pb", "Pb", "Pb", "Pb", "Pb", "Pb", "Pb", "Pb", "P", "P", "P", "In", "In", "P", "In", "P", "In", "In", "P", "In", "P", "In", "P", "P", "In", "In", "In", "In", "P", "P", "P", "In", "In", "In", "P", "P", "P", "In", "In", "In", "P", "P", "P", "In", "In", "In", "P", "P", "P", "In", "In", "In", "P", "P", "P", "In", "In", "In", "P", "P", "P", "P", "In", "In", "In", "P", "P", "In", "P", "In", "In", "P", "P", "P", "In", "In", "P", "P", "In", "In", "P", "P", "P", "Pb", "Pb", "Pb", "Pb", "Pb", "Pb", "Pb", "Pb", "Pb", "Pb", "Pb", "Pb", "Pb", "Pb", "Pb", "Pb", "Pb", "Pb", "Pb", "Pb", "Pb", "Pb", "Pb", "Pb"], "cartesian_positions_angstrom": [[-3.604, 4.255, -15.856], [1.599, 6.084, -15.639], [-1.482, 7.413, -15.682], [-6.113, 6.707, -15.675], [-0.496, 2.76, -15.806], [-4.169, 9.566, -15.577], [-1.573, 9.74, -13.371], [1.626, 3.418, -13.408], [-1.977, 3.87, -13.05], [-4.192, 11.596, -11.894], [-2.035, 7.51, -11.67], [-2.089, 1.584, -11.579], [-6.278, 7.429, -11.514], [-4.136, 5.962, -11.53], [0.013, 5.942, -11.488], [-4.166, 10.356, -9.437], [-2.077, 8.863, -9.441], [-4.16, 4.469, -9.404], [-2.08, 2.948, -9.389], [-6.237, 8.853, -9.374], [0.019, 4.442, -9.385], [-4.165, 11.79, -7.329], [-2.078, 7.398, -7.327], [-4.164, 5.912, -7.302], [2.1, 7.379, -7.304], [-6.26, 7.374, -7.294], [0.003, 5.914, -7.3], [-2.087, 8.855, -5.218], [-6.262, 8.855, -5.218], [-2.087, 2.952, -5.218], [-4.174, 4.428, -5.218], [-4.174, 10.331, -5.218], [0.0, 4.428, -5.218], [-4.174, 5.904, -3.131], [-4.174, 11.807, -3.131], [0.0, 5.904, -3.131], [-2.087, 7.38, -3.131], [-6.262, 7.38, -3.131], [2.087, 7.38, -3.131], [-2.087, 8.855, -1.044], [-6.262, 8.855, -1.044], [-2.087, 2.952, -1.044], [-4.174, 4.428, -1.044], [-4.174, 10.331, -1.044], [0.0, 4.428, -1.044], [-4.174, 5.904, 1.044], [-8.349, 5.904, 1.044], [0.0, 5.904, 1.044], [-2.087, 7.38, 1.044], [-6.262, 7.38, 1.044], [2.087, 7.38, 1.044], [-2.087, 8.855, 3.131], [-6.262, 8.855, 3.131], [-2.087, 2.952, 3.131], [-4.174, 4.428, 3.131], [-4.174, 10.331, 3.131], [0.0, 4.428, 3.131], [-4.174, 5.904, 5.218], [-8.349, 5.904, 5.218], [0.0, 5.904, 5.218], [-2.087, 7.38, 5.218], [-6.262, 7.38, 5.218], [2.087, 7.38, 5.218], [-4.18, 4.416, 7.288], [-2.104, 8.86, 7.294], [-6.267, 8.864, 7.301], [-2.085, 2.948, 7.308], [-4.181, 10.346, 7.316], [-0.006, 4.437, 7.316], [-4.185, 5.901, 9.353], [-2.11, 7.386, 9.378], [4.169, 5.92, 9.41], [-0.024, 5.91, 9.414], [-6.262, 7.39, 9.391], [2.071, 7.377, 9.398], [-4.186, 4.379, 11.414], [-2.15, 8.897, 11.436], [2.064, 3.007, 11.448], [-0.028, 4.458, 11.508], [-4.198, 10.408, 11.532], [-2.064, 2.91, 11.51], [-4.231, 6.044, 13.302], [-2.056, 7.333, 13.467], [-6.278, 7.526, 13.615], [2.033, 7.383, 13.639], [-4.163, 11.648, 13.981], [-0.018, 5.585, 13.993], [-5.701, 9.22, 15.697], [-1.764, 3.026, 15.836], [-2.588, 8.139, 15.964], [-4.585, 4.785, 15.997], [-2.212, 5.582, 18.305], [2.718, 6.615, 18.272], [-5.146, 7.234, 18.271], [0.576, 3.572, 18.321], [-2.872, 10.577, 18.348], [-0.084, 8.383, 18.168], [-4.691, 4.906, 20.864], [-1.873, 2.996, 20.82], [0.936, 1.107, 20.833], [-2.616, 7.886, 20.813], [0.289, 6.038, 20.795], [2.937, 3.896, 20.85], [-0.31, 8.275, 23.399], [2.562, 6.408, 23.352], [-2.886, 10.382, 23.628], [-2.245, 5.52, 23.564], [0.595, 3.582, 23.379], [-4.957, 7.485, 23.376]]}}, {"contact_face": "(110)", "contact_strains_percent": [2.3, 2.3], "area_angstrom2": 73.9, "formula": "In35P36Pb34", "electron_barrier_eV": 0.52, "hole_barrier_eV": 0.81, "interface_energy_J_per_m2": 0.67, "k_mesh": [4, 4, 1], "largest_force_eV_per_angstrom": 0.07, "relaxation_settled": true, "thickest_mixed_layer_angstrom": 0.0, "contact_atoms": 34, "contact_atoms_over_3.6_angstrom_from_the_semiconductors": 23, "structure_from_the_learned_potential": {"lattice_angstrom": [[4.174, 5.904, 0.0], [-8.349, 5.904, 0.0], [-1.566, 3.573, 40.127]], "species": ["Pb", "Pb", "Pb", "Pb", "Pb", "Pb", "Pb", "Pb", "Pb", "In", "P", "P", "P", "In", "P", "P", "In", "In", "P", "In", "P", "In", "In", "P", "In", "P", "In", "In", "In", "P", "P", "P", "In", "In", "In", "P", "P", "P", "In", "In", "In", "P", "P", "P", "In", "In", "In", "P", "P", "P", "In", "In", "In", "P", "P", "P", "In", "In", "In", "P", "P", "P", "In", "P", "In", "In", "P", "P", "P", "In", "In", "P", "P", "In", "In", "In", "In", "P", "P", "P", "Pb", "Pb", "Pb", "Pb", "Pb", "Pb", "Pb", "Pb", "Pb", "Pb", "Pb", "Pb", "Pb", "Pb", "Pb", "Pb", "Pb", "Pb", "Pb", "Pb", "Pb", "Pb", "Pb", "Pb", "Pb"], "cartesian_positions_angstrom": [[-1.466, 1.404, -15.72], [-3.734, 7.719, -15.571], [-5.848, 5.109, -15.532], [0.278, 5.26, -14.649], [-4.672, 10.553, -14.08], [1.538, 2.26, -14.058], [-1.034, 8.262, -13.9], [-2.174, 3.386, -13.359], [-4.127, 5.696, -11.866], [-0.028, 5.874, -11.556], [-2.072, 7.449, -11.51], [-6.258, 7.362, -11.514], [2.08, 7.409, -11.422], [-0.014, 0.024, -11.393], [-4.15, 4.49, -9.409], [0.009, 4.425, -9.426], [-2.036, 8.882, -9.408], [2.08, 2.935, -9.418], [-4.174, 10.297, -9.37], [-2.1, 2.972, -9.338], [-2.073, 7.395, -7.315], [-0.0, 5.899, -7.321], [-4.164, 5.924, -7.304], [-6.262, 7.38, -7.31], [-4.172, 11.806, -7.3], [2.09, 7.368, -7.284], [-2.087, 8.855, -5.218], [-6.262, 8.855, -5.218], [-2.087, 2.952, -5.218], [-4.174, 4.428, -5.218], [-4.174, 10.331, -5.218], [0.0, 4.428, -5.218], [-4.174, 5.904, -3.131], [-4.174, 11.807, -3.131], [0.0, 5.904, -3.131], [-2.087, 7.38, -3.131], [-6.262, 7.38, -3.131], [2.087, 7.38, -3.131], [-2.087, 8.855, -1.044], [-6.262, 8.855, -1.044], [-2.087, 2.952, -1.044], [-4.174, 4.428, -1.044], [-4.174, 10.331, -1.044], [0.0, 4.428, -1.044], [-4.174, 5.904, 1.044], [-8.349, 5.904, 1.044], [0.0, 5.904, 1.044], [-2.087, 7.38, 1.044], [-6.262, 7.38, 1.044], [2.087, 7.38, 1.044], [-2.087, 8.855, 3.131], [-6.262, 8.855, 3.131], [-2.087, 2.952, 3.131], [-4.174, 4.428, 3.131], [-4.174, 10.331, 3.131], [0.0, 4.428, 3.131], [-4.174, 5.904, 5.218], [-8.349, 5.904, 5.218], [0.0, 5.904, 5.218], [-2.087, 7.38, 5.218], [-6.262, 7.38, 5.218], [2.087, 7.38, 5.218], [-2.093, 2.964, 7.281], [0.0, 4.421, 7.289], [-2.084, 8.872, 7.303], [-6.275, 8.838, 7.313], [-4.191, 10.32, 7.316], [-4.17, 4.451, 7.327], [2.089, 7.374, 9.354], [-0.019, 5.899, 9.364], [-4.158, 5.951, 9.42], [-6.307, 7.334, 9.399], [-2.069, 7.419, 9.408], [-4.209, 11.748, 9.449], [-2.158, 3.04, 11.381], [1.99, 2.932, 11.451], [-2.043, 8.89, 11.515], [-0.024, 4.52, 11.514], [-4.19, 4.57, 11.557], [-4.22, 10.253, 11.552], [0.996, 6.603, 13.118], [3.575, 5.131, 14.125], [-3.363, 5.196, 14.162], [1.121, 1.93, 14.215], [-1.655, 7.864, 14.286], [0.069, 5.389, 15.927], [-6.071, 5.054, 15.844], [-4.466, 8.208, 15.906], [-1.753, 2.66, 15.66], [0.975, 2.246, 17.693], [-3.065, 5.253, 17.723], [3.07, 5.257, 17.746], [-1.005, 8.133, 17.762], [-6.256, 5.28, 19.303], [-2.117, 2.322, 19.19], [-4.082, 8.229, 19.363], [0.075, 5.173, 19.367], [-1.07, 8.291, 21.182], [3.22, 5.161, 21.157], [-3.187, 5.331, 21.098], [1.151, 2.291, 21.24], [-0.03, 5.374, 22.601], [-4.085, 8.251, 22.934], [-1.977, 2.22, 22.67], [-6.178, 5.212, 22.799]]}, "structure_relaxed_in_r2scan": {"lattice_angstrom": [[4.174, 5.904, 0.0], [-8.349, 5.904, 0.0], [-1.73, 3.397, 40.351]], "species": ["Pb", "Pb", "Pb", "Pb", "Pb", "Pb", "Pb", "Pb", "Pb", "In", "P", "P", "P", "In", "P", "P", "In", "In", "P", "In", "P", "In", "In", "P", "In", "P", "In", "In", "In", "P", "P", "P", "In", "In", "In", "P", "P", "P", "In", "In", "In", "P", "P", "P", "In", "In", "In", "P", "P", "P", "In", "In", "In", "P", "P", "P", "In", "In", "In", "P", "P", "P", "In", "P", "In", "In", "P", "P", "P", "In", "In", "P", "P", "In", "In", "In", "In", "P", "P", "P", "Pb", "Pb", "Pb", "Pb", "Pb", "Pb", "Pb", "Pb", "Pb", "Pb", "Pb", "Pb", "Pb", "Pb", "Pb", "Pb", "Pb", "Pb", "Pb", "Pb", "Pb", "Pb", "Pb", "Pb", "Pb"], "cartesian_positions_angstrom": [[-1.337, 1.308, -15.909], [-3.849, 7.877, -15.561], [-5.889, 5.035, -15.548], [0.172, 5.283, -14.607], [-4.781, 10.628, -14.031], [1.468, 2.285, -13.99], [-1.087, 8.218, -13.929], [-2.211, 3.215, -13.52], [-4.112, 5.656, -11.902], [-0.015, 5.876, -11.543], [-2.069, 7.437, -11.508], [-6.237, 7.338, -11.498], [2.085, 7.406, -11.424], [-0.005, 0.046, -11.313], [-4.154, 4.487, -9.416], [0.015, 4.422, -9.42], [-2.025, 8.864, -9.399], [2.079, 2.924, -9.41], [-4.167, 10.274, -9.346], [-2.101, 2.983, -9.343], [-2.072, 7.383, -7.309], [0.007, 5.896, -7.32], [-4.164, 5.912, -7.311], [-6.262, 7.376, -7.307], [-4.172, 11.805, -7.295], [2.093, 7.374, -7.292], [-2.087, 8.855, -5.218], [-6.262, 8.855, -5.218], [-2.087, 2.952, -5.218], [-4.174, 4.428, -5.218], [-4.174, 10.331, -5.218], [0.0, 4.428, -5.218], [-4.174, 5.904, -3.131], [-4.174, 11.807, -3.131], [0.0, 5.904, -3.131], [-2.087, 7.38, -3.131], [-6.262, 7.38, -3.131], [2.087, 7.38, -3.131], [-2.087, 8.855, -1.044], [-6.262, 8.855, -1.044], [-2.087, 2.952, -1.044], [-4.174, 4.428, -1.044], [-4.174, 10.331, -1.044], [0.0, 4.428, -1.044], [-4.174, 5.904, 1.044], [-8.349, 5.904, 1.044], [0.0, 5.904, 1.044], [-2.087, 7.38, 1.044], [-6.262, 7.38, 1.044], [2.087, 7.38, 1.044], [-2.087, 8.855, 3.131], [-6.262, 8.855, 3.131], [-2.087, 2.952, 3.131], [-4.174, 4.428, 3.131], [-4.174, 10.331, 3.131], [0.0, 4.428, 3.131], [-4.174, 5.904, 5.218], [-8.349, 5.904, 5.218], [0.0, 5.904, 5.218], [-2.087, 7.38, 5.218], [-6.262, 7.38, 5.218], [2.087, 7.38, 5.218], [-2.097, 2.976, 7.271], [0.003, 4.424, 7.287], [-2.087, 8.868, 7.307], [-6.266, 8.844, 7.311], [-4.185, 10.33, 7.314], [-4.178, 4.455, 7.323], [2.087, 7.385, 9.332], [-0.016, 5.905, 9.357], [-4.156, 5.945, 9.415], [-6.294, 7.352, 9.4], [-2.075, 7.416, 9.406], [-4.204, 11.779, 9.424], [-2.155, 3.063, 11.344], [1.998, 3.01, 11.407], [-2.076, 8.855, 11.542], [-0.037, 4.554, 11.528], [-4.222, 4.534, 11.532], [-4.209, 10.29, 11.51], [0.937, 6.66, 13.123], [3.615, 5.235, 14.057], [-3.416, 5.22, 14.118], [1.115, 2.051, 14.204], [-1.682, 7.847, 14.344], [0.271, 4.969, 15.785], [-6.097, 5.124, 15.914], [-4.53, 8.26, 15.929], [-1.971, 2.601, 15.836], [0.874, 1.938, 17.703], [-3.012, 5.312, 17.677], [2.928, 5.237, 17.829], [-0.943, 8.155, 17.712], [-6.124, 5.233, 19.476], [-2.126, 2.303, 19.327], [-4.013, 8.288, 19.419], [0.075, 5.241, 19.486], [-1.077, 8.233, 21.16], [3.28, 5.118, 21.256], [-3.101, 5.416, 21.071], [1.236, 2.347, 21.304], [0.037, 5.356, 22.721], [-4.054, 8.21, 22.936], [-1.96, 2.148, 22.806], [-6.059, 5.309, 22.895]]}}, {"contact_face": "(100)", "contact_strains_percent": [4.7, -5.7], "area_angstrom2": 98.6, "formula": "In50P53Pb45", "electron_barrier_eV": 0.53, "hole_barrier_eV": 0.81, "interface_energy_J_per_m2": 0.65, "k_mesh": [4, 2, 1], "largest_force_eV_per_angstrom": 0.063, "relaxation_settled": true, "thickest_mixed_layer_angstrom": 1.5, "contact_atoms": 45, "contact_atoms_over_3.6_angstrom_from_the_semiconductors": 32, "structure_from_the_learned_potential": {"lattice_angstrom": [[4.174, 5.904, 0.0], [-12.523, 5.904, 0.0], [-4.487, 2.72, 42.383]], "species": ["Pb", "Pb", "Pb", "Pb", "Pb", "Pb", "Pb", "Pb", "Pb", "Pb", "Pb", "Pb", "Pb", "Pb", "Pb", "P", "Pb", "P", "In", "P", "P", "In", "P", "In", "P", "P", "In", "In", "In", "P", "In", "P", "P", "P", "In", "P", "In", "In", "In", "P", "P", "In", "P", "In", "In", "P", "In", "P", "In", "In", "In", "In", "P", "P", "P", "P", "In", "In", "In", "In", "P", "P", "P", "P", "In", "In", "In", "In", "P", "P", "P", "P", "In", "In", "In", "In", "P", "P", "P", "P", "In", "In", "In", "In", "P", "P", "P", "P", "In", "In", "In", "In", "P", "P", "P", "P", "In", "In", "P", "P", "P", "In", "P", "In", "P", "P", "In", "In", "In", "P", "In", "P", "In", "In", "In", "P", "P", "P", "P", "Pb", "Pb", "Pb", "Pb", "Pb", "Pb", "Pb", "Pb", "Pb", "Pb", "Pb", "Pb", "Pb", "Pb", "Pb", "Pb", "Pb", "Pb", "Pb", "Pb", "Pb", "Pb", "Pb", "Pb", "Pb", "Pb", "Pb", "Pb", "Pb"], "cartesian_positions_angstrom": [[-2.626, 5.622, -19.286], [-0.203, 3.329, -19.231], [-7.797, 10.138, -19.054], [-9.975, 7.002, -19.144], [-5.295, 7.863, -18.976], [-7.495, 4.72, -18.808], [2.068, 6.56, -19.236], [-4.786, 2.755, -19.212], [2.196, 3.611, -17.103], [-2.998, 2.152, -16.39], [-2.326, 8.049, -16.467], [-4.107, 5.266, -16.182], [-0.552, 5.27, -16.195], [-7.864, 6.148, -15.744], [-0.289, 0.259, -15.654], [-10.321, 7.316, -15.522], [-6.269, 8.661, -13.987], [-8.334, 4.509, -13.632], [-6.217, 3.043, -13.587], [-0.004, 4.419, -13.633], [-4.073, 4.442, -13.559], [-2.025, 2.856, -13.516], [-8.328, 10.382, -13.55], [2.112, 2.966, -13.46], [-6.252, 7.449, -11.542], [-2.071, 7.407, -11.532], [-4.174, 5.954, -11.506], [-8.327, 5.931, -11.487], [-0.024, 5.879, -11.525], [-2.077, 1.401, -11.438], [-8.31, 11.779, -11.423], [-10.428, 7.378, -11.399], [-4.163, 4.453, -9.417], [-8.327, 4.436, -9.408], [-6.241, 2.963, -9.417], [-0.01, 4.427, -9.405], [-6.239, 8.86, -9.405], [-2.096, 2.948, -9.394], [2.084, 2.964, -9.345], [-8.336, 10.313, -9.346], [-2.082, 7.388, -7.32], [-8.336, 5.901, -7.309], [-6.249, 7.379, -7.314], [-4.166, 5.904, -7.31], [-0.007, 5.902, -7.311], [-2.091, 1.473, -7.304], [-8.348, 11.816, -7.29], [-10.43, 7.369, -7.282], [-6.262, 8.855, -5.218], [-6.262, 2.952, -5.218], [-10.436, 8.855, -5.218], [-2.087, 2.952, -5.218], [-8.349, 4.428, -5.218], [-4.174, 4.428, -5.218], [-8.349, 10.331, -5.218], [0.0, 4.428, -5.218], [-8.349, 5.904, -3.131], [-4.174, 5.904, -3.131], [-12.524, 5.904, -3.131], [0.0, 5.904, -3.131], [-6.262, 7.38, -3.131], [-2.087, 7.38, -3.131], [-10.436, 7.38, -3.131], [-2.087, 1.476, -3.131], [-6.262, 8.855, -1.044], [-6.262, 2.952, -1.044], [-10.436, 8.855, -1.044], [-2.087, 2.952, -1.044], [-8.349, 4.428, -1.044], [-4.174, 4.428, -1.044], [-8.349, 10.331, -1.044], [0.0, 4.428, -1.044], [-8.349, 5.904, 1.044], [-4.174, 5.904, 1.044], [-12.524, 5.904, 1.044], [0.0, 5.904, 1.044], [-6.262, 7.38, 1.044], [-2.087, 7.38, 1.044], [-10.436, 7.38, 1.044], [-2.087, 1.476, 1.044], [-6.262, 8.855, 3.131], [-6.262, 2.952, 3.131], [-10.436, 8.855, 3.131], [-2.087, 2.952, 3.131], [-8.349, 4.428, 3.131], [-4.174, 4.428, 3.131], [-8.349, 10.331, 3.131], [0.0, 4.428, 3.131], [-8.349, 5.904, 5.218], [-4.174, 5.904, 5.218], [-12.524, 5.904, 5.218], [0.0, 5.904, 5.218], [-6.262, 7.38, 5.218], [-2.087, 7.38, 5.218], [-10.436, 7.38, 5.218], [-2.087, 1.476, 5.218], [-6.267, 8.856, 7.304], [-2.093, 2.968, 7.3], [-8.349, 4.415, 7.295], [-4.185, 4.426, 7.301], [-8.354, 10.33, 7.304], [-10.447, 8.864, 7.301], [-0.002, 4.439, 7.314], [-2.089, 8.841, 7.327], [-6.268, 7.392, 9.395], [-10.439, 7.378, 9.379], [-8.351, 5.873, 9.389], [4.154, 5.892, 9.398], [-4.183, 5.881, 9.406], [-2.094, 1.507, 9.396], [-0.013, 5.905, 9.421], [-2.107, 7.388, 9.433], [-10.444, 8.819, 11.523], [-6.284, 8.87, 11.521], [-2.081, 2.949, 11.551], [-4.226, 4.444, 11.544], [-8.381, 10.427, 11.594], [-8.368, 4.517, 11.584], [0.03, 4.516, 11.607], [-2.142, 8.592, 11.888], [-8.216, 6.82, 13.049], [0.037, 0.919, 13.121], [-4.716, 6.396, 13.398], [0.44, 6.657, 13.334], [-4.188, 3.832, 15.658], [-2.152, 6.634, 15.577], [0.482, 4.424, 15.724], [-7.513, 10.97, 15.74], [-6.987, 5.674, 15.779], [-9.752, 7.886, 15.769], [-4.863, 8.925, 15.814], [-1.706, 1.424, 15.909], [-4.517, 6.264, 18.094], [-7.288, 8.238, 18.096], [2.745, 4.652, 18.17], [0.13, 6.826, 18.248], [-6.543, 3.148, 18.073], [-9.375, 5.336, 18.247], [0.604, 1.669, 18.3], [-1.896, 4.106, 18.141], [-4.746, 8.722, 20.78], [-7.484, 10.844, 20.868], [-1.652, 1.23, 20.851], [-4.185, 3.572, 20.747], [-6.903, 5.791, 20.573], [-9.621, 8.033, 20.932], [0.409, 4.325, 20.949], [-2.175, 6.48, 20.875]]}, "structure_relaxed_in_r2scan": {"lattice_angstrom": [[4.174, 5.904, 0.0], [-12.523, 5.904, 0.0], [-4.581, 2.787, 42.444]], "species": ["Pb", "Pb", "Pb", "Pb", "Pb", "Pb", "Pb", "Pb", "Pb", "Pb", "Pb", "Pb", "Pb", "Pb", "Pb", "P", "Pb", "P", "In", "P", "P", "In", "P", "In", "P", "P", "In", "In", "In", "P", "In", "P", "P", "P", "In", "P", "In", "In", "In", "P", "P", "In", "P", "In", "In", "P", "In", "P", "In", "In", "In", "In", "P", "P", "P", "P", "In", "In", "In", "In", "P", "P", "P", "P", "In", "In", "In", "In", "P", "P", "P", "P", "In", "In", "In", "In", "P", "P", "P", "P", "In", "In", "In", "In", "P", "P", "P", "P", "In", "In", "In", "In", "P", "P", "P", "P", "In", "In", "P", "P", "P", "In", "P", "In", "P", "P", "In", "In", "In", "P", "In", "P", "In", "In", "In", "P", "P", "P", "P", "Pb", "Pb", "Pb", "Pb", "Pb", "Pb", "Pb", "Pb", "Pb", "Pb", "Pb", "Pb", "Pb", "Pb", "Pb", "Pb", "Pb", "Pb", "Pb", "Pb", "Pb", "Pb", "Pb", "Pb", "Pb", "Pb", "Pb", "Pb", "Pb"], "cartesian_positions_angstrom": [[-2.583, 5.703, -18.981], [-0.132, 3.404, -19.16], [-7.513, 10.226, -18.976], [-9.748, 7.19, -19.324], [-5.463, 7.66, -18.753], [-7.735, 4.517, -18.666], [2.123, 6.596, -19.16], [-4.86, 2.58, -19.033], [2.397, 3.608, -17.149], [-2.353, 2.824, -16.666], [-2.632, 7.904, -16.468], [-4.556, 5.198, -16.195], [-0.185, 5.524, -16.137], [-7.977, 6.149, -15.754], [-0.326, 0.28, -15.666], [-10.389, 7.388, -15.528], [-6.302, 8.67, -14.022], [-8.367, 4.477, -13.627], [-6.288, 2.985, -13.565], [0.015, 4.433, -13.609], [-4.148, 4.383, -13.601], [-2.032, 2.909, -13.545], [-8.357, 10.388, -13.544], [2.108, 2.963, -13.438], [-6.284, 7.433, -11.563], [-2.113, 7.349, -11.523], [-4.235, 5.912, -11.526], [-8.339, 5.902, -11.487], [-0.013, 5.893, -11.514], [-2.08, 1.434, -11.469], [-8.327, 11.781, -11.43], [-10.434, 7.364, -11.394], [-4.186, 4.431, -9.43], [-8.342, 4.415, -9.406], [-6.262, 2.933, -9.422], [-0.007, 4.433, -9.408], [-6.258, 8.84, -9.426], [-2.095, 2.958, -9.409], [2.081, 2.958, -9.346], [-8.346, 10.315, -9.354], [-2.093, 7.378, -7.317], [-8.34, 5.894, -7.314], [-6.258, 7.38, -7.318], [-4.181, 5.892, -7.32], [-0.007, 5.903, -7.311], [-2.094, 1.483, -7.314], [-8.353, 11.813, -7.293], [-10.432, 7.369, -7.283], [-6.262, 8.855, -5.218], [-6.262, 2.952, -5.218], [-10.436, 8.855, -5.218], [-2.087, 2.952, -5.218], [-8.349, 4.428, -5.218], [-4.174, 4.428, -5.218], [-8.349, 10.331, -5.218], [0.0, 4.428, -5.218], [-8.349, 5.904, -3.131], [-4.174, 5.904, -3.131], [-12.524, 5.904, -3.131], [0.0, 5.904, -3.131], [-6.262, 7.38, -3.131], [-2.087, 7.38, -3.131], [-10.436, 7.38, -3.131], [-2.087, 1.476, -3.131], [-6.262, 8.855, -1.044], [-6.262, 2.952, -1.044], [-10.436, 8.855, -1.044], [-2.087, 2.952, -1.044], [-8.349, 4.428, -1.044], [-4.174, 4.428, -1.044], [-8.349, 10.331, -1.044], [0.0, 4.428, -1.044], [-8.349, 5.904, 1.044], [-4.174, 5.904, 1.044], [-12.524, 5.904, 1.044], [0.0, 5.904, 1.044], [-6.262, 7.38, 1.044], [-2.087, 7.38, 1.044], [-10.436, 7.38, 1.044], [-2.087, 1.476, 1.044], [-6.262, 8.855, 3.131], [-6.262, 2.952, 3.131], [-10.436, 8.855, 3.131], [-2.087, 2.952, 3.131], [-8.349, 4.428, 3.131], [-4.174, 4.428, 3.131], [-8.349, 10.331, 3.131], [0.0, 4.428, 3.131], [-8.349, 5.904, 5.218], [-4.174, 5.904, 5.218], [-12.524, 5.904, 5.218], [0.0, 5.904, 5.218], [-6.262, 7.38, 5.218], [-2.087, 7.38, 5.218], [-10.436, 7.38, 5.218], [-2.087, 1.476, 5.218], [-6.26, 8.855, 7.305], [-2.091, 2.964, 7.303], [-8.344, 4.423, 7.299], [-4.19, 4.421, 7.299], [-8.346, 10.339, 7.309], [-10.44, 8.869, 7.296], [-0.001, 4.443, 7.319], [-2.091, 8.83, 7.333], [-6.257, 7.394, 9.398], [-10.431, 7.409, 9.385], [-8.351, 5.886, 9.386], [4.161, 5.93, 9.383], [-4.173, 5.874, 9.402], [-2.099, 1.521, 9.406], [-0.014, 5.91, 9.424], [-2.109, 7.39, 9.439], [-10.435, 8.912, 11.493], [-6.285, 8.958, 11.464], [-2.078, 2.954, 11.575], [-4.228, 4.418, 11.531], [-8.374, 10.485, 11.598], [-8.362, 4.541, 11.588], [0.016, 4.548, 11.637], [-2.155, 8.597, 11.906], [-8.208, 6.916, 12.964], [0.103, 1.002, 13.106], [-4.692, 6.282, 13.455], [0.405, 6.698, 13.386], [-4.078, 3.84, 15.72], [-2.186, 6.6, 15.68], [0.576, 4.387, 15.652], [-7.726, 10.381, 15.409], [-7.068, 5.6, 15.663], [-9.85, 7.723, 15.591], [-4.79, 8.86, 15.763], [-1.552, 1.266, 15.839], [-4.567, 6.202, 18.163], [-7.445, 8.108, 18.072], [2.863, 4.769, 18.113], [0.157, 6.897, 18.267], [-6.546, 3.301, 18.21], [-9.599, 5.124, 18.238], [0.742, 1.851, 18.419], [-1.817, 4.11, 18.194], [-4.82, 8.655, 20.807], [-7.588, 10.598, 20.896], [-1.529, 1.296, 20.87], [-4.156, 3.57, 20.788], [-7.039, 5.716, 20.676], [-9.73, 7.801, 21.09], [0.581, 4.455, 20.845], [-2.184, 6.494, 20.681]]}}], "notes_on_the_results": {"notes": ["in cells 1 and 2 the two interfaces together are rich in the semiconductor's anions, as the search could choose among a face's endings and add atoms; a real contact with fewer to draw on could have another barrier", "in 1 of its 4 cells the two crystals have mixed, so the interface isn't abrupt: the barrier there is that of the mixed layer found, and not of the contact's own crystal and face, and the interface energy includes the heat of that reaction, as far as this thin cell and short search let it go", "the search could add or remove atoms at the chemical potentials given, as if from a reservoir, and the interface energy includes what that gained; had the two crystals been their only source, with pure elements left over, the same cells would give 0.72 J/m², or less if those elements reacted in turn"]}, "run_times": ["structure search with the learned potential PET-MAD, 5 runs (69 to 148 atoms): 398 to 837 s each on 16 vCPUs (AMD EPYC).", "r²SCAN relaxation in our DFT code, 4 runs (69 to 148 atoms): 33 to 611 s each on 16 vCPUs (AMD EPYC, Intel Xeon).", "r²SCAN single point in our DFT code (69 atoms): 98 s on 16 vCPUs (AMD EPYC).", "r²SCAN single point in our DFT code, 3 runs (105 to 148 atoms): 114 to 159 s each on 16 vCPUs (AMD EPYC)."]}